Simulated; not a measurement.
{"formula": "Y6Ge2As3Se", "space_group": "C2/m", "property": "plasma frequency and Fermi velocity", "method": {"name": "r²SCAN", "program": "The DFT code and BoltzTraP2 26.3.1", "known_error": "In our tests on 28 metals, its plasma frequencies missed the measured ones by 13% in the median and were mostly too high, most of all in the magnets Fe and FeSn, at 1.7 and 2.6 times the measured."}, "notes": ["BoltzTraP2 interpolated the bands from 1453 irreducible k-points. The sums over the Fermi surface are at 300 K, without spin–orbit coupling. The plasma frequency is Drude's, unscreened. All electrons are taken to have one mean free path λ, which isn't calculated. Correlations that make electrons heavier are left out."], "structure": {"cell": {"a": 18.057, "b": 4.069, "c": 8.352, "beta": 103.49}, "sites": [["Y", "4i", 0.1669, 0, 0.0864], ["Y", "4i", 0.1688, 0, 0.5834], ["Y", "4i", 0.4987, 0, 0.242], ["Ge", "4i", 0.334, 0, 0.1682], ["As", "2a", 0, 0, 0], ["As", "4i", 0.3358, 0, 0.6651], ["Se", "2c", 0, 0, 0.5]], "relaxed_in": "r²SCAN", "starting_structure": "a calculated one from the Alexandria database"}, "values": {"plasma_frequency_eV": 2.5, "rms_fermi_velocity_1e5_m_per_s": 4.47, "resistivity_times_mean_free_path_1e-16_ohm_m2": 38.1, "lowest_plasma_frequency_eV": 1.95, "highest_plasma_frequency_eV": 3.26, "resistivity_times_mean_free_path_along_best_axis_1e-16_ohm_m2": 22.6, "resistivity_times_mean_free_path_along_worst_axis_1e-16_ohm_m2": 66.0}, "ground_state": {"method": "r²SCAN", "program": "dft", "energy_above_hull_meV_per_atom": 47, "magnetic_order": "none"}, "notes_on_the_results": {"notes": ["The plasma frequency is 3.26 eV along b, 2.10 at 4° from c and 1.95 at 4° from the normal to the bc plane, with a root mean square of 2.50. On their own k-mesh, these sums have 0.30 states per eV and atom at the Fermi level.", "The resistivity times λ is 22.6 × 10⁻¹⁶ Ω m² along b, 51.8 at 3° from c and 66.0 at 3° from the normal to the bc plane, with a harmonic mean of 38.1."]}, "run_times": {"this_property": ["r²SCAN single point with band energies, 7 runs (12 atoms, 160 k-points): from 13 s (bands at 85 k-points) to 60 s (bands at 1,453 k-points) on 16 vCPUs, summing to 3.4 min.", "BoltzTraP2, band interpolation and Boltzmann transport, 4 runs (12 atoms, 6 bands): from 2 s (85 irreducible k-points) to 10 s (1,453 irreducible k-points) on 4 vCPUs (AMD EPYC), summing to 18 s.", "Together these used 56 vCPU-minutes."]}}